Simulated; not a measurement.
{"film": "amorphous In₂O₃", "defect": "an added H₂ molecule", "series": "H₂ molecules in amorphous In₂O₃, from site to site", "method": "Plane-wave PAW DFT in our DFT code, at the one k-point (¼, ¼, ¼) and at the film's own fixed lattice. r²SCAN found the structures, with the middle of a smooth cutoff at 330 eV in the searches and then at 540 eV. HSE06, DD-PBE0 and HISS are single points at those structures, at 510 eV. DD-PBE0 has 1/ε∞ = 0.243 of exact exchange, by the film's calculated ε∞, and HISS is a double range-separated hybrid. An even number of electrons was relaxed without spin, and then tested for a lower magnetic state in r²SCAN, but in the hybrids only at saddles with a narrow gap. \"HSE06, relaxed\" is no single point, but has each structure converged again in HSE06. At each charge DFT relaxed starting structures about the site, and for a full shell that stayed there a learned potential proposed more. The lowest form at the site was taken, which needn't be the lowest in the cell. Where hops were searched, it then settled, step by step, into any lower minimum that it reaches with its electrons kept, either over less than 0.2 eV or, if that minimum is no hop away, by a way no higher than its lowest hop. Values are for the settled form unless they say otherwise. Only intact H₂ was searched, and a split pair may lie lower. Its turning is treated as a harmonic vibration, which is crude in a wide void. A formation energy has the Fermi level at the conduction edge, counts O from ½O₂ and H from ½H₂ at rest, and has Kumagai and Oba's correction for a charge's images. A level (q/q′) is the Fermi level at which those charges tie. Levels are counted from the same method's conduction edge in the perfect cell, with its atoms at rest, so a negative one is in the gap and a positive one in the band. That edge is at Γ, from a 2×2×2 mesh. Electrons that spread over more than a quarter of the atoms are the band's, and give no value. Atoms' shares and charges, lengths and harmonic wavenumbers are r²SCAN's. A free energy adds the ideal gas and three modes for each atom that comes or goes, and no other change in the film's vibrations or edges. To see whether the glass itself had relaxed, each full shell's form was undone, with any missing O put back in the best of up to 25 holes. A form one hop away wasn't, and may include such a gain. It's the end of one of the lowest few hops, and others may end lower. In, Ga and Zn count as bonded to O within 2.65, 2.35 and 2.5 Å, and to H within 2.45, 2.2 and 2.25. A bond to O is broken or made if it passes that by 0.15 Å on both sides. Coordinates are in Å from the O, the vacant site, the H or the middle of two H.", "film's_making": "The film is modelled by 7 cubic, periodic and stoichiometric cells of 180 atoms, with no surface and no hydrogen of their own. A learned potential cooled each from a melt, at 30 K/ps from 1,900 to 700 K, at no pressure. Most compositions were cooled more slowly, but those like this one then tend to crystallise. 5 more of this film's cells were dropped for beginning to crystallise. r²SCAN relaxed the cells to zero pressure, though a cube keeps a shear stress of about 1 GPa, and aged them: it put a vacancy (neutral, and +2) or a proton at each O, or a hydride beside each metal atom, relaxed, undid that and relaxed again, and kept any form that was over 0.04 eV lower with no O–O or metal–metal bond. A wider search can still find lower ones. A sputtered or ALD film isn't made so, and its structure may differ.", "known_errors": "At 34 sites r²SCAN's search was repeated with twice the effort and another seed. Of their 60 forms, 49 kept their energy within 0.05 eV. Seven came out lower, by up to 0.4 eV (about 30% of r²SCAN's gap), and four higher, by up to 0.75. Forms in five compositions were relaxed again in cells eight times as large, in r²SCAN at the lower cutoff and with no new search. Some bare vacancies then gave their electrons to the band, and fell by 0.4 to 1.5 eV (30% of r²SCAN's gap or more), so the small cell can hold forms that a film wouldn't. They were all three neutral ones whose filled level lay within 0.3 eV of the conduction edge, three of 13 from there to 0.7, and seven of nine at +1 within 0.6, but none of 13 deeper forms. With electrons kept at the defect, 39 levels moved by 0.05 eV (root mean square; 4% of that gap), and 81 formation energies by 0.06, but 20 others, in which more than five atoms move over 0.5 Å, by 0.18 (15%). At the same structures, 16 r²SCAN levels differed in VASP by 0.04 eV, and 40 formation energies by 0.07 (root mean squares; 3 and 5% of the gap). From each method's conduction edge, 29 levels lay on average 0.57 eV higher in r²SCAN than in the RPA with G₀W₀'s edge, and 0.40 higher in HSE06 (19 and 14% of G₀W₀'s gap). DD-PBE0's and HISS's differed from the RPA's by 2 and 5% of it (root mean squares), though their gaps are 17% wider.", "lab_check": "We found no measured energy of H₂ in such a film, so that is unchecked. In crystalline ZnO, r²SCAN's harmonic H–H stretch was 1.4% under the one that measured lines imply.", "cell": {"atoms": "In72 O108", "side_Å": 13.55, "film's_density_g/cm³": 6.77}, "site": "cell 2, site 115, an O that was chosen beside its cell's widest void", "cell's_gap_eV": {"r²SCAN": 1.09, "HSE06": 2.04, "DD-PBE0": 2.66, "HISS": 2.96, "HSE06, relaxed": 2.1}, "charges": [{"charge": "0", "starting_structures": "33, of which 4 went to another place or bonding", "hydrogen_is": "H₂", "hydrogen": [{"nearest_O_Å": 2.406, "other_H_Å": 0.754, "Bader_charge_e": -0.02}, {"nearest_O_Å": 2.052, "other_H_Å": 0.754, "Bader_charge_e": 0.0}], "from_the_chosen_site_Å": 2.87, "film's_change": {"furthest_move": "O by 0.38 Å"}, "atoms_within_3.5_Å_xyz": "H -0.21 -0.31 0.05; H 0.21 0.31 -0.05; O 1.03 2.19 0.08; In -1.88 0.76 -1.71; O -2.60 -0.57 -0.23; O 0.18 -2.67 -0.19; In 0.96 -0.73 -2.52; O 2.36 -0.39 1.60; O -1.27 -1.25 2.26; O 0.01 1.26 -2.64; O -1.16 -1.18 -2.44; O 2.48 0.50 -1.71; In 2.10 -2.31 0.63; In 1.81 1.82 2.03; In -2.05 -2.51 -1.07; O -1.73 2.42 1.81; In -0.53 3.43 0.43", "H's_wavenumbers_cm⁻¹": [4180, 708, 598, 535, 409, 264], "formation_energy_eV": {"r²SCAN": 0.21, "HSE06": 0.34, "DD-PBE0": 0.33, "HISS": 0.29, "HSE06, relaxed": 0.33}, "a_lower_form_one_hop_away": {"hop": "from H₂ to one H on metal and a hydroxyl", "barrier_in_r²SCAN_eV": 0.52, "formation_energy_eV": {"r²SCAN": -0.15, "HSE06": -0.16, "DD-PBE0": -0.16, "HISS": -0.23, "HSE06, relaxed": -0.15}}, "to_add_for_a_free_energy_eV": {"for its H, against 0.05 bar of H₂": {"100 °C": 0.62, "250 °C": 0.84, "400 °C": 1.05}}}], "note_on_the_runs": "A run of rough relaxations has up to four, with the time of all and the steps of the longest.", "run_times": ["rough r²SCAN relaxations of a search, in our DFT code, 11 runs (180 to 182 atoms): 54 to 661 s each on 8 vCPUs (AMD EPYC).", "relaxations with a learned potential, and not DFT (182 atoms): 8 s on one shared H100.", "r²SCAN relaxation and single point, in our DFT code, 2 runs (180 to 182 atoms): 180 to 331 s each on 8 vCPUs (AMD EPYC).", "single points in HSE06, DD-PBE0, HISS, with the search for lower states, in our DFT code, 2 runs (180 to 182 atoms): 42 to 45 s each on one H200.", "HSE06 relaxation and single point, in our DFT code, 2 runs (180 to 182 atoms): 24 to 26 s each on one H200.", "r²SCAN force constants by finite differences, in our DFT code (182 atoms): 570 s on 8 vCPUs (AMD EPYC).", "the molecule H₂ in each method, in our DFT code (2 atoms): 69 s on one H200.", "single points in r²SCAN, HSE06, DD-PBE0, HISS, with the search for lower states, in our DFT code (180 atoms): 145 s on one H200.", "single points in HSE06, with the search for lower states, in our DFT code (180 atoms): 43 s on one H200."]}